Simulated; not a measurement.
{"formula": "C10H14FN5O5", "space_group": "P2_1", "property": "electric field gradients and quadrupole couplings", "method": {"name": "r²SCAN+rVV10", "program": "dft", "known_error": "In our tests on 74 crystals, 83 quadrupole couplings of various elements lay typically 10% from the measured ones, and within 25% four times in five, though small ones can be far off."}, "notes": ["The gradients are for atoms at rest. Vzz is the tensor's principal value of largest size. A coupling is the size of eQVzz/h, for the isotope's tabulated quadrupole moment Q (Stone, IAEA, INDC(NDS)-0833, 2021). A site's number counts its element's sites in the structure's order.", "Our tests had no ²H, and no ¹⁴N in a molecule. Where water or a CH₃, NH₃ or NH₄ group turns, a measured coupling is an average, and can be far smaller.", "The remaining notes are on the crystal's structure and ground state.", "In a crystal of molecules, the gap in r²SCAN+rVV10 was typically 35 to 45% narrower than by G₀W₀ in our tests."], "caution": "Some of these results are doubtful; see the notes after them.", "structure": {"cell": {"a": 7.336, "b": 6.205, "c": 13.706, "beta": 103.7}, "sites": [["C", "2a", 0.0403, 0, 0.4096], ["C", "2a", 0.0672, 0.4715, 0.0775], ["C", "2a", 0.0667, 0.8592, 0.3221], ["C", "2a", 0.0873, 0.0298, 0.2452], ["C", "2a", 0.1271, 0.9679, 0.0738], ["C", "2a", 0.1617, 0.1973, 0.4026], ["C", "2a", 0.2497, 0.958, 0.927], ["C", "2a", 0.3569, 0.1934, 0.4717], ["C", "2a", 0.3911, 0.958, 0.1957], ["C", "2a", 0.4429, 0.9481, 0.1078], ["H", "2a", 0.0514, 0.5793, 0.7987], ["H", "2a", 0.0469, 0.2448, 0.7057], ["H", "2a", 0.0883, 0.9139, 0.481], ["H", "2a", 0.0883, 0.3439, 0.4164], ["H", "2a", 0.2257, 0.4433, 0.5918], ["H", "2a", 0.2597, 0.4498, 0.2093], ["H", "2a", 0.2732, 0.7972, 0.6647], ["H", "2a", 0.3544, 0.4665, 0.104], ["H", "2a", 0.3536, 0.9379, 0.7606], ["H", "2a", 0.3519, 0.1185, 0.6144], ["H", "2a", 0.4213, 0.0355, 0.4686], ["H", "2a", 0.4416, 0.3115, 0.443], ["H", "2a", 0.4215, 0.4364, 0.9092], ["H", "2a", 0.4731, 0.9583, 0.2719], ["O", "2a", 0.1484, 0.5666, 0.606], ["O", "2a", 0.1836, 0.2035, 0.3017], ["O", "2a", 0.3517, 0.2486, 0.5713], ["O", "2a", 0.3524, 0.9214, 0.689], ["O", "2a", 0.3898, 0.9519, 0.8911], ["N", "2a", 0.0488, 0.4758, 0.9765], ["N", "2a", 0.0729, 0.968, 0.8741], ["N", "2a", 0.1956, 0.9693, 0.1746], ["N", "2a", 0.2415, 0.4714, 0.1345], ["N", "2a", 0.2784, 0.954, 0.0323], ["F", "2a", 0.2337, 0.7434, 0.352]], "relaxed_in": "r²SCAN+rVV10", "starting_structure": "a measured one from the Crystallography Open Database"}, "values": {"sites": {"C1": {"Vzz_1e21_V_per_m2": 3.1, "asymmetry": 0.36}, "C2": {"Vzz_1e21_V_per_m2": 2.61, "asymmetry": 0.23}, "C3": {"Vzz_1e21_V_per_m2": 5.31, "asymmetry": 0.17}, "C4": {"Vzz_1e21_V_per_m2": -3.74, "asymmetry": 0.74}, "C5": {"Vzz_1e21_V_per_m2": -1.57, "asymmetry": 0.33}, "C6": {"Vzz_1e21_V_per_m2": 3.94, "asymmetry": 0.14}, "C7": {"Vzz_1e21_V_per_m2": -2.67, "asymmetry": 0.59}, "C8": {"Vzz_1e21_V_per_m2": 3.78, "asymmetry": 0.33}, "C9": {"Vzz_1e21_V_per_m2": -2.74, "asymmetry": 0.55}, "C10": {"Vzz_1e21_V_per_m2": -2.53, "asymmetry": 0.86}, "H1": {"Vzz_1e21_V_per_m2": 2.52, "asymmetry": 0.05, "isotope": "2H", "quadrupole_coupling_size_MHz": 0.174, "highest_NQR_line_MHz": 0.133}, "H2": {"Vzz_1e21_V_per_m2": 2.61, "asymmetry": 0.09, "isotope": "2H", "quadrupole_coupling_size_MHz": 0.18, "highest_NQR_line_MHz": 0.139}, "H3": {"Vzz_1e21_V_per_m2": 2.58, "asymmetry": 0.07, "isotope": "2H", "quadrupole_coupling_size_MHz": 0.178, "highest_NQR_line_MHz": 0.137}, "H4": {"Vzz_1e21_V_per_m2": 2.63, "asymmetry": 0.05, "isotope": "2H", "quadrupole_coupling_size_MHz": 0.182, "highest_NQR_line_MHz": 0.139}, "H5": {"Vzz_1e21_V_per_m2": 2.62, "asymmetry": 0.18, "isotope": "2H", "quadrupole_coupling_size_MHz": 0.181, "highest_NQR_line_MHz": 0.144}, "H6": {"Vzz_1e21_V_per_m2": 3.56, "asymmetry": 0.16, "isotope": "2H", "quadrupole_coupling_size_MHz": 0.246, "highest_NQR_line_MHz": 0.194}, "H7": {"Vzz_1e21_V_per_m2": 3.62, "asymmetry": 0.12, "isotope": "2H", "quadrupole_coupling_size_MHz": 0.25, "highest_NQR_line_MHz": 0.195}, "H8": {"Vzz_1e21_V_per_m2": 3.31, "asymmetry": 0.17, "isotope": "2H", "quadrupole_coupling_size_MHz": 0.229, "highest_NQR_line_MHz": 0.181}, "H9": {"Vzz_1e21_V_per_m2": 3.24, "asymmetry": 0.14, "isotope": "2H", "quadrupole_coupling_size_MHz": 0.224, "highest_NQR_line_MHz": 0.176}, "H10": {"Vzz_1e21_V_per_m2": 2.57, "asymmetry": 0.22, "isotope": "2H", "quadrupole_coupling_size_MHz": 0.177, "highest_NQR_line_MHz": 0.143}, "H11": {"Vzz_1e21_V_per_m2": 2.67, "asymmetry": 0.07, "isotope": "2H", "quadrupole_coupling_size_MHz": 0.185, "highest_NQR_line_MHz": 0.142}, "H12": {"Vzz_1e21_V_per_m2": 2.67, "asymmetry": 0.08, "isotope": "2H", "quadrupole_coupling_size_MHz": 0.184, "highest_NQR_line_MHz": 0.142}, "H13": {"Vzz_1e21_V_per_m2": 2.95, "asymmetry": 0.1, "isotope": "2H", "quadrupole_coupling_size_MHz": 0.204, "highest_NQR_line_MHz": 0.158}, "H14": {"Vzz_1e21_V_per_m2": 2.95, "asymmetry": 0.11, "isotope": "2H", "quadrupole_coupling_size_MHz": 0.204, "highest_NQR_line_MHz": 0.158}, "O1": {"Vzz_1e21_V_per_m2": 15.8, "asymmetry": 0.95, "isotope": "17O", "quadrupole_coupling_size_MHz": 9.78, "highest_NQR_line_MHz": 2.61}, "O2": {"Vzz_1e21_V_per_m2": -18.7, "asymmetry": 0.97, "isotope": "17O", "quadrupole_coupling_size_MHz": 11.6, "highest_NQR_line_MHz": 3.08}, "O3": {"Vzz_1e21_V_per_m2": 15.6, "asymmetry": 0.94, "isotope": "17O", "quadrupole_coupling_size_MHz": 9.64, "highest_NQR_line_MHz": 2.57}, "O4": {"Vzz_1e21_V_per_m2": -13.5, "asymmetry": 0.74, "isotope": "17O", "quadrupole_coupling_size_MHz": 8.38, "highest_NQR_line_MHz": 2.31}, "O5": {"Vzz_1e21_V_per_m2": -12.1, "asymmetry": 0.77, "isotope": "17O", "quadrupole_coupling_size_MHz": 7.49, "highest_NQR_line_MHz": 2.06}, "N1": {"Vzz_1e21_V_per_m2": 6.02, "asymmetry": 0.88, "Vzz_axis": "at 34° to its shortest bond (to C)", "isotope": "14N", "quadrupole_coupling_size_MHz": 2.97, "highest_NQR_line_MHz": 2.88}, "N2": {"Vzz_1e21_V_per_m2": -6.55, "asymmetry": 0.84, "Vzz_axis": "at 59° to its shortest bond (to C)", "isotope": "14N", "quadrupole_coupling_size_MHz": 3.24, "highest_NQR_line_MHz": 3.11}, "N3": {"Vzz_1e21_V_per_m2": -7.63, "asymmetry": 0.05, "Vzz_axis": "at 86° to its shortest bond (to C)", "isotope": "14N", "quadrupole_coupling_size_MHz": 3.77, "highest_NQR_line_MHz": 2.87}, "N4": {"Vzz_1e21_V_per_m2": -7.02, "asymmetry": 0.34, "Vzz_axis": "at 87° to the line to its nearest atom, an H", "isotope": "14N", "quadrupole_coupling_size_MHz": 3.47, "highest_NQR_line_MHz": 2.89}, "N5": {"Vzz_1e21_V_per_m2": -5.63, "asymmetry": 0.17, "Vzz_axis": "along b", "isotope": "14N", "quadrupole_coupling_size_MHz": 2.78, "highest_NQR_line_MHz": 2.21}, "F": {"Vzz_1e21_V_per_m2": 28.4, "asymmetry": 0.01}}}, "ground_state": {"method": "r²SCAN+rVV10", "program": "dft", "energy_above_hull_meV_per_atom": 219, "magnetic_order": "none"}, "notes_on_the_results": {"notes": ["By Löwdin's projections, N2's p orbital along the axis of Vzz holds 1.59 electrons, and the two across it 1.23 each on average; N3's p orbital along the axis of Vzz holds 1.53 electrons, and the two across it 1.18 each on average; N4's p orbital along the axis of Vzz holds 1.65 electrons, and the two across it 1.29 each on average. These counts move charge from anions to cations, so they compare only between sites with like neighbours, and to about 0.03 electron. In our tests such counts followed large changes of a gradient, but not always those of about 10%.", "Where the asymmetry is near 1, Vzz's sign and axis say little."]}, "run_times": {"this_property": ["r²SCAN+rVV10 single point with electric field gradients (70 atoms, 60 k-points): 19 s on 16 vCPUs (AMD EPYC).", "r²SCAN+rVV10 single point (70 atoms, 60 k-points): 48 s on 16 vCPUs (AMD EPYC).", "Together these used 18 vCPU-minutes."]}}